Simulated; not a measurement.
{"formula": "AgCdInS3", "space_group": "Cm", "property": "core-level binding energy in X-ray photoemission", "of": {"line": "S 2p3/2"}, "method": {"name": "HSE06 without the valence electrons' spin–orbit coupling, with a core electron taken out of one atom in a supercell of 36 atoms, and the valence electrons relaxed (ΔSCF)", "program": "dft", "known_error": "In our tests without moments, this calculation in HSE06 missed 25 measured lines of B to Ti by 0.45 eV on average, mostly on the low side."}, "notes": ["The hole leaves the supercell charged. The DFT code adds 0.33 eV for its periodic images, with the electrons' permittivity of 6.3 to 6.4 that it gives in r²SCAN.", "Counted from the valence band's top, an energy tells as much of that top as of the atom's charge, and a spectrum that is counted from the Fermi level would lie higher.", "The sites of S are numbered as the structure lists them, and a value without a site is the mean over its atoms.", "The energies are the calculation's own, with no measured line to set their scale. In the supercell, the DFT code's search for a lower state of the electrons was off. Satellites, vibrations and surfaces are left out.", "The remaining notes are on the crystal's structure and ground state.", "r²SCAN+rVV10 puts Cu's and Ag's filled d levels too high, so such a compound's gap is typically 0.6 to 1.1 eV too narrow, and can close."], "values": {"binding_energy_from_the_valence_band_top_eV": 160.8, "binding_energy_from_the_valence_band_top_by_site_eV": {"S1": 161.05, "S2": 160.55, "S3": 160.79}, "counted_from": "the valence band's top"}, "structure": {"cell": {"a": 13.647, "b": 4.076, "c": 5.87, "beta": 115.59}, "sites": [["Ag", "2a", 0, 0, 0], ["Cd", "2a", 0.3358, 0, 0.3373], ["In", "2a", 0.6627, 0, 0.6511], ["S", "2a", 0.167, 0, 0.9073], ["S", "2a", 0.5004, 0, 0.2547], ["S", "2a", 0.829, 0, 0.5848]], "relaxed_in": "r²SCAN+rVV10", "starting_structure": "a calculated one, made by putting other elements into a structure from the Materials Project or the Crystallography Open Database and relaxing it with the learned potential PET-OMat"}, "ground_state": {"method": "r²SCAN+rVV10", "program": "dft", "energy_above_hull_meV_per_atom": 20, "magnetic_order": "none"}, "notes_on_the_results": {"notes": ["The same calculation in plain r²SCAN gives a mean of 163.29 eV. Part of that difference is the core's own, and alike in all of the element's crystals."]}, "run_times": {"this_property": ["HSE06 single point (6 atoms, 60 k-points): 18 s on 16 vCPUs (AMD EPYC).", "r²SCAN DFPT permittivity and Born charges with their ground state (6 atoms, 243 k-points, further k-points of its own for the field's response): 45 s on 16 vCPUs (AMD EPYC).", "pydefect, image-charge correction: 2 s on 4 vCPUs (AMD EPYC).", "HSE06 ΔSCF core-level binding energy from a ground state and a spin-polarised core-hole run, 3 runs (36 atoms, 9 k-points): 25 min each on 16 vCPUs (AMD EPYC), summing to 75 min.", "r²SCAN+rVV10 single point (6 atoms, 54 k-points): 8 s on 4 vCPUs (AMD EPYC).", "r²SCAN single point (6 atoms, 54 k-points): 9 s on 4 vCPUs (AMD EPYC).", "r²SCAN ΔSCF core-level binding energy from a ground state and a spin-polarised core-hole run, 3 runs (36 atoms, 9 k-points): 46 to 50 s each on 16 vCPUs (AMD EPYC), summing to 2.4 min.", "Together these used 21 vCPU-hours."]}}